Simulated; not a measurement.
{"formula": "Ba2AgZnN", "space_group": "P2_1/m", "property": "magnetic ground state among collinear orders", "method": {"name": "r²SCAN+rVV10", "program": "dft", "known_error": "On metals with no moment on V to Ni or in an f shell in our tests, it told rightly whether a magnet has a net moment or is an antiferromagnet in 4 of 7, gave moments to 7 of 18 that have no magnetic order, and made weak magnets' moments several times too large. Its competing phases and elements may have used any of our builds. Put on one zero, their energies agreed within 0.13 meV per atom in nine of ten, but about one magnetic run in fifty ended in another state."}, "notes": ["The moments are spins alone, and a site's is that within a sphere whose radius is about 0.4 of its atom's shortest bond.", "This is the lowest state found from two collinear starts."], "caution": "Some of these results are doubtful; see the notes after them.", "structure": {"cell": {"a": 7.396, "b": 4.312, "c": 8.981, "beta": 109.64}, "sites": [["Ba", "2e", 0.1836, 0.25, 0.3751], ["Ba", "2e", 0.2019, 0.25, 0.9613], ["Ag", "2e", 0.652, 0.25, 0.3033], ["Zn", "2e", 0.5508, 0.25, 0.7407], ["N", "2e", 0.8265, 0.25, 0.8316]], "relaxed_in": "r²SCAN+rVV10", "starting_structure": "a calculated one from the Alexandria database"}, "values": {"magnetic_order": "ferromagnetic", "kind_of_order_is_decided_in_this_method": false, "net_moment_μB_per_formula_unit": 0.41, "magnetisation_T": 0.035, "site_moments_μB": {"N": 0.04}, "spin_polarisation_at_fermi_level_percent": -3}, "ground_state": {"method": "r²SCAN+rVV10", "program": "dft", "energy_above_hull_meV_per_atom": 75}, "notes_on_the_results": {"notes": ["The polarisation is averaged over about 0.1 eV, and is negative since it favours the minority spin.", "The magnetic order is undecided, since no order with opposed spins was tried. The values are for parallel spins. DFT often gives a metal weak moments that the real one lacks, so this one's may not be real."]}}